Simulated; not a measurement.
{"title": "First ligand exchange, on hydroxylated monoclinic ZrO₂(-111), with 2.3 terminal OH, 2.3 bridging OH and 2.3 H₂O per nm²: ZrCp(NMe₂)₃ binds at O–H and loses NMe₂ as HNMe₂", "sort": "first ligand exchange", "process": "Steps of this sort occur in a precursor's half-cycle of atomic layer deposition. These molecules and this surface are one of many combinations that were calculated for comparison, and need not be a working process.", "equation": "O–H* + ZrCp(NMe₂)₃ → O–Zr(C₅H₅)(NMe₂)₂* + HNMe₂", "notation": "A star marks what is bound to the surface. Cp is cyclopentadienyl and NMe₂ is dimethylamido.", "surface": "hydroxylated monoclinic ZrO₂(-111), with 2.3 terminal OH, 2.3 bridging OH and 2.3 H₂O per nm²", "molecules": ["ZrCp(NMe₂)₃, (cyclopentadienyl)tris(dimethylamido)zirconium", "HNMe₂, dimethylamine"], "series": [{"series": "on several surfaces: ZrCp(NMe₂)₃ binds at X–H and loses NMe₂ as HNMe₂", "what_changes": "the surface", "here": "hydroxylated monoclinic ZrO₂(-111), with 2.3 terminal OH, 2.3 bridging OH and 2.3 H₂O per nm²"}, {"series": "on hydroxylated monoclinic ZrO₂(-111), with 2.3 terminal OH, 2.3 bridging OH and 2.3 H₂O per nm²: a precursor of Zr binds at O–H and loses NMe₂ as HNMe₂", "what_changes": "the rest of the precursor", "here": "ZrCp(NMe₂)₃"}], "method": {"slab": "The slab was cut from the bulk crystal, with 3 trilayers, of which the lowest is held. Water was partly split on it, at places that were sought with the learned potential PET-MAD and ranked in r²SCAN+rVV10. Its back has the same ending, which is held too. The cell has r²SCAN+rVV10's own lattice constants. For this record DFT relaxed all but the 54 held atoms of the slab's 144 (Zr₃₆H₂₄O₈₄), in a periodic cell of 11.97 by 12.18 Å at 114° (1.33 nm²) that is 32.5 Å high.", "dft": "Plane-wave PAW DFT in our DFT code, with a cutoff of 540 eV (around which the plane waves fade out), the Γ point alone, Gaussian smearing of 0.01 eV and a dipole correction. Each gas is one molecule in a box, at the same cutoff. Structures were converged on r²SCAN+rVV10's own forces, to 0.03 eV/Å unless a doubt says otherwise, by our optimiser, in which a learned potential only chooses the next point. Each energy is then a single point with a search for lower electronic states, magnetic ones included. The values in HSE06-D3(BJ), rev-vdW-DF2, RPBE and ωB97M-V are such single points on r²SCAN+rVV10's structures, and not those methods' own minima or saddles. RPBE has no dispersion term, so can put a state that dispersion binds, as it does a large adsorbed molecule, far too high.", "search": "Paths were searched with the potential PET-MAD (PET-MAD-S 1.6, learned from r²SCAN without spin), with D3(BJ) added. From 30 choices of reacting atoms it relaxed 207 poses with the bonds half made, tried to climb from 32 of them to saddles, and drove the bonds from 20 other starts, and found 30 paths, repeats included. The choices were of these sorts: at an OH₂ bonded to one Zr, with that group's own hydrogen; at an OH bonded to one Zr, with that group's own hydrogen; at an OH bonded to two Zr, with that group's own hydrogen; at an OH₂ bonded to one Zr, with the proton of a neighbour, an OH bonded to one Zr; at an OH bonded to two Zr, with the proton of a neighbour, an OH bonded to one Zr; at an OH bonded to one Zr, with the proton of a neighbour, an OH₂ bonded to one Zr; at an OH bonded to one Zr, with the proton of a neighbour, an OH bonded to two Zr; at an OH bonded to one Zr, with that group's own hydrogen, from a start that also touches an OH₂ bonded to one Zr; and 4 more. A second learned potential made 192 further searches for saddles and relaxed 200 poses of the adsorbed gas. The path that is given began as the second potential's proposal. 8 of the lowest paths were then tried in DFT. The record gives one that runs downhill from the gas if there is one, and otherwise the lowest, preferring those without side reactions. Each saddle has a negative curvature in DFT, and was followed down on both sides. A lower path, or another reaction altogether, may exist. Any barrier between the gas and the path's start wasn't searched for in DFT.", "zero_point_terms": "They are harmonic, from the vibrations of 17 atoms at and around the reacting bonds, with all the others held. Each is for r²SCAN+rVV10's own states, and needn't suit a method whose value is between others. None is given for a value whose free molecule isn't wholly among those atoms.", "warnings": "The optimiser's points go through the program's interface for dynamics, which can warn of a trajectory's energy whenever the search jumps to an unrelated structure. A real change of electronic state at a given structure shows against its single point, and is then listed as a doubt."}, "known_errors": ["This sort of step missed our check against measurements. Against 4 measured apparent activation energies, of silanes with silica's OH and of water with Al–CH₃, with zero-point terms added, r²SCAN+rVV10 was off by 0.27 eV on average (31% of their mean size), and too low in 2. On the same structures the error was 0.26 eV (30%) in HSE06-D3(BJ), 0.28 eV (33%) in rev-vdW-DF2, 0.48 eV (56%) in RPBE. Of 5 differences over 0.3 eV between those cases, r²SCAN+rVV10 had the right sign in 3, and was off by 0.45 eV (55%) on average. One reference was measured in supercritical CO₂, and one is our slope through two measured rates. No barrier of a metal precursor, or on a nitride, was checked. As a rough test of energies, one molecule's ligand exchanges in r²SCAN+rVV10 released this share of a whole cycle's measured heat, which includes the film's condensation: 72% for Al₂O₃.", "In 97 random steps of this kind, searched with one potential, a second search with twice the tries found a path more than 0.1 eV lower, or one with no barrier, in 16, where barriers averaged 0.9 eV. Three slower ones hadn't ended, and neither search can find a mechanism that wasn't among its routes.", "On our structures, mostly of non-metals, VASP's single points repeated 133 of r²SCAN+rVV10's barriers to 0.008 eV on average (1% of their mean size), and 159 reaction energies to 0.012 eV (1%). A finer k-mesh moved such values by under 0.01 eV on average (under 1%), and by 0.17 eV at most.", "Energies are electronic ones, extrapolated to no smearing, with no zero-point, thermal or entropy terms and no spin–orbit coupling. They hold for this slab and coverage, and the slab's size wasn't varied for this case."], "doubts": ["Some of these results are doubtful; see the notes after them."], "reacting_bonds": {"site_and_mechanism": "at an OH bonded to one Zr, with the proton of a neighbour, an OH₂ bonded to one Zr", "bonds_to_form": ["H139–N157", "Zr145–O132"], "bonds_to_break": ["O133–H139"], "bonds_free_to_break_or_stay": ["Zr145–N157"]}, "outcome": "One saddle was found on the path.", "values": [{"quantity": "barrier", "definition": "The energy of the saddle less that of the adsorbed complex. The path itself starts 0.11 eV above the latter, and no barrier between those two was calculated.", "eV": {"r²SCAN+rVV10": 0.19, "HSE06-D3(BJ)": 0.2, "rev-vdW-DF2": 0.19, "RPBE": 0.14, "ωB97M-V": 0.16}, "agreement": "The slab's 4 methods with dispersion span 0.04 eV, or 21% of r²SCAN+rVV10's value.", "zero_point_term_to_add_eV": {"r²SCAN+rVV10": -0.02}}, {"quantity": "saddle's energy from the gas", "definition": "The energy of the saddle less that of the reactants apart. It's negative where the saddle lies below the gas's level.", "eV": {"r²SCAN+rVV10": -0.9, "HSE06-D3(BJ)": -1.05, "rev-vdW-DF2": -0.7, "RPBE": 0.71, "ωB97M-V": -0.99}, "agreement": "The slab's 4 methods with dispersion agree on the sign, and span 0.35 eV, or 39% of r²SCAN+rVV10's value. RPBE, without dispersion, has the opposite sign to r²SCAN+rVV10."}, {"quantity": "reverse barrier", "definition": "The energy of the saddle less that of the path's end.", "eV": {"r²SCAN+rVV10": 0.44, "HSE06-D3(BJ)": 0.41, "rev-vdW-DF2": 0.32, "RPBE": -0.3, "ωB97M-V": 0.5}, "agreement": "The slab's 4 methods with dispersion span 0.18 eV, or 41% of r²SCAN+rVV10's value. RPBE, without dispersion, has the opposite sign to r²SCAN+rVV10.", "zero_point_term_to_add_eV": {"r²SCAN+rVV10": -0.09}}, {"quantity": "largest rise", "definition": "Each method's own largest rise from one state to a later one, between the reactants and the products, among the states that it calculated. In r²SCAN+rVV10 it's from the adsorbed complex to the saddle.", "eV": {"r²SCAN+rVV10": 0.19, "HSE06-D3(BJ)": 0.2, "rev-vdW-DF2": 0.19, "RPBE": 1.01, "ωB97M-V": 0.16}, "agreement": "The slab's 4 methods with dispersion span 0.04 eV, or 21% of r²SCAN+rVV10's value.", "zero_point_term_to_add_eV": {"r²SCAN+rVV10": -0.02}}, {"quantity": "adsorption energy", "definition": "The energy of the adsorbed complex less that of the reactants apart. It's negative where the gas binds, before it reacts. Only places near the reacting sites were searched.", "eV": {"r²SCAN+rVV10": -1.1, "HSE06-D3(BJ)": -1.25, "rev-vdW-DF2": -0.89, "RPBE": 0.57, "ωB97M-V": -1.15}, "agreement": "The slab's 4 methods with dispersion agree on the sign, and span 0.36 eV, or 33% of r²SCAN+rVV10's value. RPBE, without dispersion, has the opposite sign to r²SCAN+rVV10."}, {"quantity": "reaction energy", "definition": "The energy of the products apart less that of the reactants apart. It's negative where the step releases energy. The surface after was relaxed from this path's end, and may not be in its lowest form.", "eV": {"r²SCAN+rVV10": -1.64, "HSE06-D3(BJ)": -1.83, "rev-vdW-DF2": -1.36, "RPBE": -0.29, "ωB97M-V": -1.78}, "agreement": "The slab's 4 methods with dispersion agree on the sign, and span 0.47 eV, or 29% of r²SCAN+rVV10's value. RPBE, without dispersion, has the same sign as r²SCAN+rVV10."}, {"quantity": "reaction energy to the lowest product found", "definition": "The same equation's energy, to the lowest product of a separate search over sites and conformers, which a learned potential proposed and DFT relaxed. No path to that product was calculated. This case's series take this value. Its route or site, before it relaxed: at an OH bonded to one Zr, with the proton of a neighbour, an OH₂ bonded to one Zr. In it O132 is bonded to H143, Zr104 and Zr145; O133 is bonded to H137, Zr145 and Zr112. It's the lower of the two in r²SCAN+rVV10, but in RPBE the product of the plain reaction energy lies lower.", "eV": {"r²SCAN+rVV10": -1.69, "HSE06-D3(BJ)": -1.89, "rev-vdW-DF2": -1.39, "RPBE": -0.14, "ωB97M-V": -1.86}, "agreement": "The slab's 4 methods with dispersion agree on the sign, and span 0.50 eV, or 30% of r²SCAN+rVV10's value. RPBE, without dispersion, has the same sign as r²SCAN+rVV10."}, {"quantity": "reaction energy before anything leaves", "definition": "The energy of the path's end less that of the reactants apart.", "eV": {"r²SCAN+rVV10": -1.35, "HSE06-D3(BJ)": -1.46, "rev-vdW-DF2": -1.02, "RPBE": 1.01, "ωB97M-V": -1.49}, "agreement": "The slab's 4 methods with dispersion agree on the sign, and span 0.47 eV, or 35% of r²SCAN+rVV10's value. RPBE, without dispersion, has the opposite sign to r²SCAN+rVV10."}, {"quantity": "desorption energy of what leaves", "definition": "The energy of the products apart less that of the path's end. It includes the surface's relaxation afterwards, and no barrier to it was searched for.", "eV": {"r²SCAN+rVV10": -0.29, "HSE06-D3(BJ)": -0.37, "rev-vdW-DF2": -0.34, "RPBE": -1.3, "ωB97M-V": -0.29}, "agreement": "The slab's 4 methods with dispersion agree on the sign, and span 0.08 eV, or 28% of r²SCAN+rVV10's value. RPBE, without dispersion, has the same sign as r²SCAN+rVV10.", "zero_point_term_to_add_eV": {"r²SCAN+rVV10": -0.07}}], "rate_constants": {"about": "log₁₀ of rates in s⁻¹ over one saddle at one site, by harmonic transition-state theory. Each takes its method's energies, and r²SCAN+rVV10's quantum vibrations of the atoms that the zero-point terms cover, with those under 50 cm⁻¹ raised to that. The spread is that of the methods with dispersion. It isn't the whole error, since tunnelling, other paths, anharmonic motion and the other atoms' entropy are left out. None is given where a barrier is too low for the theory, or from a molecule that the method binds by under 3kT. They haven't been checked against measurements, and aren't rates of growth or etching.", "tables": [{"of": "From the adsorbed complex over the saddle. The molecule can desorb instead, so this doesn't rank gases by how readily they react.", "rates": [{"celsius": 100, "log10_per_second": {"r²SCAN+rVV10": 10.5, "HSE06-D3(BJ)": 10.5, "rev-vdW-DF2": 10.6, "RPBE": null, "ωB97M-V": 11.0}, "spread_in_decades": 0.5}, {"celsius": 200, "log10_per_second": {"r²SCAN+rVV10": 11.1, "HSE06-D3(BJ)": 11.1, "rev-vdW-DF2": 11.2, "RPBE": null, "ωB97M-V": 11.5}, "spread_in_decades": 0.4}, {"celsius": 300, "log10_per_second": {"r²SCAN+rVV10": 11.6, "HSE06-D3(BJ)": 11.5, "rev-vdW-DF2": 11.6, "RPBE": null, "ωB97M-V": 11.8}, "spread_in_decades": 0.3}, {"celsius": 400, "log10_per_second": {"r²SCAN+rVV10": 11.8, "HSE06-D3(BJ)": 11.8, "rev-vdW-DF2": 11.9, "RPBE": null, "ωB97M-V": 12.1}, "spread_in_decades": 0.3}]}]}, "states": {"about": "All of these are r²SCAN+rVV10's, unless a key names another method. An atom's number is its place in the cell, and a bonded neighbour is any atom within about 1.3 times the sum of the covalent radii, which at a saddle can be a mere contact. Energies count from the surface before the step, with any arriving gas far away. An imaginary wavenumber is from DFT's curvature along a direction that the optimiser's model gave, so its size is a lower limit. Stiff vibrations are the harmonic ones above 1300 cm⁻¹, of the atoms around the reacting bonds alone. A slab's gap and edges are those of the whole thin slab at its k-points, surface states and underside included, so they aren't the material's own. Where a molecule has no bound empty level, its LUMO is a state of its box. The dipole is the whole cell's, and is positive where its positive end is on top.", "in_order": [{"state": "the surface before the step", "is": "a minimum", "lengths_Å": {"O133–H139": 0.97}, "stiff_vibrations_per_cm": [1668, 2949, 3750, 3825], "bonded_neighbours_Å": {"O132": "H143 0.96, Zr104 2.11", "O133": "H139 0.97, H137 1.01, Zr112 2.32", "H139": "O133 0.97"}, "bader_charges_e": {"O132": -1.26, "O133": -1.24, "H139": 0.6}, "gap_eV": {"r²SCAN+rVV10": 4.49, "HSE06-D3(BJ)": 5.59}, "band_edges_from_the_vacuum_eV": {"r²SCAN+rVV10": {"highest_filled": -6.65, "lowest_empty": -2.16}, "HSE06-D3(BJ)": {"highest_filled": -7.36, "lowest_empty": -1.77}}, "dipole_e_Å": 0.0}, {"state": "the arriving gas", "is": "a molecule of ZrC₁₁H₂₃N₃", "lengths_Å": {"Zr145–N157": 2.06}, "bonded_neighbours_Å": {"Zr145": "N175 2.06, N157 2.06, N166 2.07, C149 2.54, C150 2.56, C148 2.57, C147 2.59, C146 2.59", "N157": "C158 1.44, C156 1.46, Zr145 2.06"}, "bader_charges_e": {"Zr145": 2.31, "N157": -1.24}, "homo_lumo_gap_eV": {"r²SCAN+rVV10": 3.54, "HSE06-D3(BJ)": 4.41}}, {"state": "the adsorbed complex", "is": "a minimum off the path, the lowest that was found with the gas whole, which may lie at another site", "energy_eV": -1.1, "lengths_Å": {"Zr145–N157": 2.1, "N175–H139": 1.77, "Zr145–H139": 2.8}, "bonded_neighbours_Å": {"H139": "O133 1.00", "Zr145": "N166 2.05, N157 2.10, N175 2.10, C150 2.52, C146 2.54, C149 2.55, C148 2.58, C147 2.58", "N157": "C158 1.45, C156 1.46, Zr145 2.10", "N175": "C176 1.45, C174 1.46, Zr145 2.10"}, "bader_charges_e": {"H139": 0.61, "Zr145": 2.31, "N157": -1.25, "N175": -1.25, "sum over the atoms from the gas": 0.08}, "gap_eV": {"r²SCAN+rVV10": 3.38, "HSE06-D3(BJ)": 4.34}, "dipole_e_Å": 0.48}, {"state": "the path's start", "is": "a minimum", "energy_eV": -0.99, "lengths_Å": {"H139–N157": 3.09, "Zr145–O132": 3.61, "O133–H139": 1.02, "Zr145–N157": 2.08}}, {"state": "the saddle", "is": "a saddle", "energy_eV": -0.9, "lengths_Å": {"H139–N157": 2.28, "Zr145–O132": 3.44, "O133–H139": 0.98, "Zr145–N157": 2.11}, "angles_deg": {"O133–H139–N157": 129, "Zr145–N157–H139": 101, "N157–Zr145–O132": 73}, "imaginary_wavenumber_per_cm": 136, "bonded_neighbours_Å": {"O132": "H143 0.97, Zr104 2.08", "O133": "H137 0.97, H139 0.98, Zr112 2.32", "H139": "O133 0.98", "Zr145": "N175 2.06, N166 2.08, N157 2.11, C148 2.51, C149 2.54, C147 2.54, C150 2.59, C146 2.59", "N157": "C158 1.45, C156 1.46, Zr145 2.11"}, "bader_charges_e": {"O132": -1.28, "O133": -1.22, "H139": 0.63, "Zr145": 2.31, "N157": -1.24}, "gap_eV": {"r²SCAN+rVV10": 2.97, "HSE06-D3(BJ)": 3.93}, "dipole_e_Å": 0.24}, {"state": "the path's end", "is": "a minimum", "energy_eV": -1.35, "lengths_Å": {"H139–N157": 1.03, "Zr145–O132": 2.41, "O133–H139": 1.83, "Zr145–N157": 2.5}, "bonded_neighbours_Å": {"O132": "H143 0.97, Zr104 2.28, Zr145 2.41", "O133": "H137 0.96, Zr112 2.05", "H139": "N157 1.03", "Zr145": "N166 2.05, N175 2.09, N157 2.50, O132 2.41, C149 2.52, C147 2.53, C148 2.53, C146 2.54, C150 2.54, C167 2.79", "N157": "H139 1.03, C158 1.47, C156 1.48, Zr145 2.50"}, "bader_charges_e": {"O132": -1.3, "O133": -1.25, "H139": 0.45, "Zr145": 2.33, "N157": -1.14}, "gap_eV": {"r²SCAN+rVV10": 3.05, "HSE06-D3(BJ)": 3.96}, "dipole_e_Å": 0.38}, {"state": "the surface after the step", "is": "a minimum", "lengths_Å": {"Zr145–O132": 2.3}, "stiff_vibrations_per_cm": [3676, 3750], "bonded_neighbours_Å": {"O132": "H143 0.97, Zr104 2.17, Zr145 2.30", "O133": "H137 0.97, Zr145 2.17, Zr112 2.18", "Zr145": "N166 2.08, N175 2.10, O133 2.17, O132 2.30, C148 2.52, C149 2.53, C147 2.53, C150 2.57, C146 2.57, C167 2.87"}, "bader_charges_e": {"O132": -1.29, "O133": -1.28, "Zr145": 2.4}, "gap_eV": {"r²SCAN+rVV10": 2.64, "HSE06-D3(BJ)": 3.57}, "band_edges_from_the_vacuum_eV": {"r²SCAN+rVV10": {"highest_filled": -4.69, "lowest_empty": -2.05}, "HSE06-D3(BJ)": {"highest_filled": -5.25, "lowest_empty": -1.68}}, "dipole_e_Å": 0.09, "other_bonds_since_the_reactants": "O133–Zr145 formed"}, {"state": "the leaving gas", "is": "a molecule of C₂H₇N", "lengths_Å": {"H139–N157": 1.01}, "bonded_neighbours_Å": {"H139": "N157 1.01", "N157": "H139 1.01, C156 1.45, C158 1.45"}, "bader_charges_e": {"H139": 0.34, "N157": -1.03}, "homo_lumo_gap_eV": {"r²SCAN+rVV10": 5.15, "HSE06-D3(BJ)": 5.61}}]}, "structures": {"about": "Positions in Å of the reacting groups and the atoms that hold them, with the vacuum along +z. The slab is periodic in its plane, so two bonded atoms may be printed a cell apart. The minima and saddles are r²SCAN+rVV10's.", "the path's start": "Zr104 7.67 2.01 14.87; Zr112 4.51 3.30 15.02; O132 7.24 1.62 16.89; O133 5.20 3.23 17.22; H137 5.62 4.10 17.34; H139 5.96 2.57 17.23; H143 7.87 1.63 17.63; Zr145 7.05 0.72 20.38; C146 7.19 -1.62 19.26; C147 6.66 -1.79 20.56; C148 7.67 -1.45 21.49; C149 8.82 -1.05 20.76; C150 8.52 -1.16 19.38; H151 6.68 -1.78 18.32; H152 5.66 -2.11 20.81; H153 7.58 -1.47 22.57; H154 9.76 -0.72 21.19; H155 9.19 -0.93 18.57; C156 4.33 2.10 20.21; N157 5.09 0.96 19.72; C158 4.24 0.16 18.87; H159 4.00 2.74 19.39; H160 3.44 1.78 20.77; H161 4.94 2.71 20.89; H162 3.91 0.74 17.99; H163 3.33 -0.16 19.39; H164 4.76 -0.73 18.51; C165 9.83 2.08 19.32; N166 8.41 2.08 19.55; C167 7.87 3.43 19.42; H168 10.08 2.43 18.30; H169 10.35 2.76 20.02; H170 10.25 1.08 19.44; H171 8.33 4.12 20.14; H172 8.06 3.85 18.41; H173 6.79 3.45 19.59; C174 5.91 1.13 23.16; N175 6.94 1.58 22.25; C176 7.96 2.34 22.93; H177 5.39 1.98 23.63; H178 6.32 0.51 23.98; H179 5.16 0.53 22.64; H180 7.54 3.23 23.42; H181 8.46 1.75 23.72; H182 8.73 2.66 22.23", "the saddle": "Zr104 7.66 2.00 14.90; Zr112 4.51 3.29 15.01; O132 7.31 1.45 16.87; O133 5.06 3.41 17.27; H137 5.67 4.15 17.28; H139 5.55 2.65 17.65; H143 8.04 1.51 17.50; Zr145 7.12 1.23 20.30; C146 7.23 -1.20 19.40; C147 6.62 -1.23 20.68; C148 7.59 -0.85 21.63; C149 8.79 -0.57 20.95; C150 8.57 -0.79 19.57; H151 6.76 -1.44 18.45; H152 5.59 -1.50 20.88; H153 7.43 -0.78 22.70; H154 9.71 -0.24 21.40; H155 9.29 -0.67 18.77; C156 4.30 2.54 20.18; N157 5.15 1.51 19.59; C158 4.32 0.57 18.86; H159 3.73 3.07 19.40; H160 3.58 2.11 20.88; H161 4.90 3.27 20.72; H162 3.73 1.08 18.09; H163 3.59 0.07 19.53; H164 4.92 -0.21 18.39; C165 9.98 2.36 19.17; N166 8.56 2.44 19.41; C167 8.05 3.75 19.03; H168 10.22 2.50 18.10; H169 10.53 3.14 19.72; H170 10.38 1.39 19.48; H171 8.59 4.55 19.55; H172 8.15 3.94 17.95; H173 6.99 3.84 19.30; C174 5.99 1.86 23.03; N175 7.00 2.27 22.07; C176 7.94 3.19 22.66; H177 5.39 2.71 23.37; H178 6.44 1.39 23.92; H179 5.30 1.13 22.59; H180 7.43 4.10 23.01; H181 8.46 2.75 23.53; H182 8.69 3.48 21.93", "the path's end": "Zr104 7.62 2.01 14.89; Zr112 4.49 3.31 15.17; O132 7.39 1.30 17.05; O133 4.84 3.47 17.18; H137 5.25 4.33 17.35; H139 4.86 1.77 17.87; H143 8.34 1.21 17.19; Zr145 7.09 1.49 19.43; C146 7.40 -1.03 19.31; C147 6.61 -0.77 20.47; C148 7.42 -0.08 21.39; C149 8.69 0.12 20.81; C150 8.68 -0.49 19.52; H151 7.07 -1.53 18.41; H152 5.59 -1.06 20.62; H153 7.12 0.27 22.37; H154 9.52 0.63 21.27; H155 9.50 -0.50 18.82; C156 3.65 2.10 19.38; N157 4.69 1.27 18.75; C158 4.10 -0.05 18.46; H159 2.82 2.24 18.68; H160 3.29 1.61 20.28; H161 4.06 3.07 19.64; H162 3.21 0.06 17.82; H163 3.77 -0.51 19.39; H164 4.83 -0.71 17.99; C165 10.20 2.63 19.21; N166 8.76 2.63 19.12; C167 8.29 3.77 18.37; H168 10.67 2.69 18.22; H169 10.57 3.49 19.78; H170 10.56 1.72 19.69; H171 8.58 4.73 18.82; H172 8.67 3.77 17.33; H173 7.19 3.78 18.28; C174 5.38 2.28 21.93; N175 6.35 2.73 20.95; C176 6.92 3.97 21.40; H177 4.55 2.99 22.04; H178 5.84 2.18 22.93; H179 4.95 1.31 21.67; H180 6.16 4.76 21.48; H181 7.37 3.87 22.41; H182 7.71 4.32 20.73"}, "notes_on_the_results": {"doubts": ["What leaves is still bonded at the path's end (Zr145–N157), yet its leaving costs little or nothing. The surface's rearrangement afterwards probably hides that cost, so the desorption energy and the largest rise may be far too low.", "Another proposed path, which might be lower, came to nothing in DFT. It reacted in another way first."]}, "run_times": ["search for the step's paths with the learned potential PET-MAD and D3(BJ) (182 atoms): 10,209 s on 16 vCPUs (AMD EPYC).", "first guesses at the step's saddles with the learned potential PET-MAD and D3(BJ) (182 atoms): 1,205 s on 16 vCPUs (AMD EPYC).", "searches for saddles and their ends with a learned potential, and not DFT, 3 runs (182 atoms): 38 to 290 s each on one shared H100.", "turning groups about their bonds, with no energies: 6 s on 4 vCPUs (AMD EPYC).", "relaxations with a learned potential, and not DFT, 2 runs (172 to 182 atoms): 48 to 65 s each on one shared H100.", "checks of the proposed structures with the learned potential PET-MAD and D3(BJ), 2 runs (182 atoms): 129 to 646 s each on 8 vCPUs (AMD EPYC).", "r²SCAN+rVV10 relaxation in our DFT code, with the learned potential PET-MAD choosing the steps, 12 runs (144 to 182 atoms): 45 to 402 s each on 16 vCPUs (AMD EPYC, Intel Xeon).", "r²SCAN+rVV10 single point in our DFT code, with a search for lower electronic states, 15 runs (144 to 182 atoms): 140 to 470 s each on 16 vCPUs (AMD EPYC, AMD EPYC 9755, Intel Xeon, Intel Xeon 6975P-C).", "r²SCAN+rVV10 relaxation of a molecule in our DFT code, with the learned potential PET-MAD choosing the steps (38 atoms): 38 s on 16 vCPUs (AMD EPYC).", "r²SCAN+rVV10 single point of a molecule in our DFT code, with a search for lower electronic states (38 atoms): 39 s on 16 vCPUs (AMD EPYC).", "r²SCAN+rVV10 search for saddles and their ends in our DFT code, with the learned potential PET-MAD choosing the steps (182 atoms): 17,525 s on 16 vCPUs (Intel Xeon).", "search for the lowest product with the learned potential PET-MAD and D3(BJ) (182 atoms): 1,148 s on 16 vCPUs (AMD EPYC).", "r²SCAN+rVV10 relaxation of a molecule in our DFT code, with the learned potential PET-MAD choosing the steps, 2 runs (10 atoms): 25 to 56 s each on 8 vCPUs (AMD EPYC, Intel Xeon).", "r²SCAN+rVV10 single point of a molecule in our DFT code, with a search for lower electronic states, 2 runs (10 atoms): 27 to 60 s each on 8 vCPUs (AMD EPYC, Intel Xeon).", "rev-vdW-DF2 single point in our DFT code, with a search for lower electronic states, 2 runs (144 to 172 atoms): 108 to 123 s each on 16 vCPUs (Intel Xeon).", "RPBE single point in our DFT code, with a search for lower electronic states, 2 runs (144 to 172 atoms): 50 to 52 s each on 16 vCPUs (AMD EPYC).", "HSE06-D3(BJ) single point in our DFT code, with a search for lower electronic states, 2 runs (144 to 172 atoms): 19 to 23 s each on one H100.", "ωB97M-V single point in our DFT code, with a search for lower electronic states, 2 runs (144 to 172 atoms): 52 s each on one H100.", "rev-vdW-DF2 single point of a molecule in our DFT code, with a search for lower electronic states (38 atoms): 43 s on 16 vCPUs (Intel Xeon).", "RPBE single point of a molecule in our DFT code, with a search for lower electronic states (38 atoms): 23 s on 16 vCPUs (Intel Xeon).", "HSE06-D3(BJ) single point of a molecule in our DFT code, with a search for lower electronic states (38 atoms): 10 s on one H200.", "ωB97M-V single point of a molecule in our DFT code, with a search for lower electronic states (38 atoms): 20 s on one H200.", "rev-vdW-DF2 single point of a molecule in our DFT code, with a search for lower electronic states (10 atoms): 12 s on 8 vCPUs (AMD EPYC).", "RPBE single point of a molecule in our DFT code, with a search for lower electronic states (10 atoms): 9 s on 8 vCPUs (AMD EPYC).", "HSE06-D3(BJ) single point of a molecule in our DFT code, with a search for lower electronic states (10 atoms): 18 s on 8 vCPUs (AMD EPYC).", "ωB97M-V single point of a molecule in our DFT code, with a search for lower electronic states (10 atoms): 59 s on 8 vCPUs (AMD EPYC).", "rev-vdW-DF2 single points on 4 structures in our DFT code, with a search for lower electronic states (182 atoms): 276 s on 16 vCPUs (AMD EPYC).", "RPBE single points on 4 structures in our DFT code, with a search for lower electronic states (182 atoms): 408 s on 16 vCPUs (Intel Xeon).", "HSE06-D3(BJ) single points on 4 structures in our DFT code, with a search for lower electronic states (182 atoms): 89 s on one H100.", "ωB97M-V single points on 4 structures in our DFT code, with a search for lower electronic states (182 atoms): 243 s on one H100.", "r²SCAN+rVV10 force constants by finite differences in our DFT code, 6 runs (38 to 182 atoms): 596 to 2,718 s each on 16 vCPUs (AMD EPYC, Intel Xeon).", "r²SCAN+rVV10 force constants by finite differences in our DFT code (10 atoms): 160 s on 8 vCPUs (AMD EPYC)."]}